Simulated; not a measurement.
{"formula": "CsK2Yb(PO4)2", "space_group": "P-3m1", "property": "Bader charges", "method": {"name": "r²SCAN, with Bader's analysis of the density", "program": "our DFT code", "known_error": "In our tests on over 100 crystals, our DFT code's and VASP's mean charges of an element differed by 0.01 e in the median, and by about 0.3 e at most, in perchlorates, where our DFT code's match a calculation with all the electrons."}, "notes": ["A Bader charge is not an oxidation state: in a salt it's usually smaller, and in an alloy it also counts how the atoms share the space.", "Our own script averages the atoms' charges, and gives any maximum of the density on a bond between two like atoms of a non-metal or metalloid to those atoms.", "The values leave out spin–orbit coupling.", "The remaining notes are on the crystal's structure and ground state.", "r²SCAN binds trivalent Yb too weakly, by about 0.6 eV for each Yb atom beyond its usual error, and divalent YbCl₂ by 0.4, in our tests against measurement. It also puts Yb's filled 4f levels too high, which narrows the gap of a compound of divalent Yb or closes it.", "Beside the open 4f shell of trivalent Ce, Eu or Yb, the gap in r²SCAN usually opens at the 4f levels, and was 4 to 8 times too narrow in our tests on five oxides.", "With spin–orbit coupling a gap in r²SCAN is usually too narrow, so it needn't be nearer the real one than the gap without.", "r²SCAN can choose the wrong magnetic order, or give one to a crystal that really has none."], "caution": "The crystal's structure or ground state is in some doubt; see the notes after the results.", "values": {"mean_charges_e": {"Cs": 0.88, "K": 0.87, "Yb": 2.25, "P": 3.86, "O": -1.58}, "mean_basin_volumes_Å3": {"Cs": 32.4, "K": 18.8, "Yb": 12.1, "P": 2.8, "O": 16.3}}, "structure": {"cell": {"a": 5.64, "c": 7.903}, "sites": [["Cs", "1a", 0, 0, 0], ["K", "2d", "1/3", "2/3", 0.2579], ["Yb", "1b", 0, 0, 0.5], ["P", "2d", "1/3", "2/3", 0.7296], ["O", "2d", "1/3", "2/3", 0.9209], ["O", "6i", 0.1845, 0.8155, 0.6607]], "relaxed_in": "r²SCAN", "starting_structure": "a measured one from the Crystallography Open Database"}, "ground_state": {"method": "r²SCAN", "program": "our DFT code", "energy_above_hull_meV_per_atom": 0, "magnetic_order": "ferromagnetic", "kind_of_order_is_decided_in_this_method": false}, "notes_on_the_results": {"notes": ["The remaining notes are on the crystal's structure and ground state.", "The magnetic order is undecided, since the lowest states are too close to rank with confidence.", "The gap depends on the order: in r²SCAN and on the same k-points, another state, with opposed spins and no net moment, has a gap that is 0.07 eV wider."]}, "run_times": {"this_property": ["Our DFT code, r²SCAN single point with Bader charges (14 atoms, 240 k-points, spin-polarised): 22 s on 16 vCPUs (AMD EPYC)."]}}